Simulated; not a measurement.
{"defect": "F in place of O", "place": "9.0 Å from the electrode's outer plane at interface 1, in the amorphous HfO₂", "stack": "amorphous HfO₂ between Pt(111) electrodes", "series": ["F in place of O, in a stack of amorphous HfO₂ between Pt(111) electrodes, by its depth", "Impurities in place of O in the middle of the oxide, in a stack of amorphous HfO₂ between Pt(111) electrodes, by the element", "F in place of O in the middle of the oxide, for amorphous HfO₂ between electrodes, by the electrode"], "model": "The clean cell has 213 atoms and an area of 101 Å², with sides of 10.0 and 10.0 Å. It repeats the electrode and the oxide with no vacuum, so it's a shorted capacitor with two interfaces, whose outer planes of metal are 19.1 Å apart. The electrode is 5 atomic planes of fcc Pt(111). It has r²SCAN's lattice. The oxide has its exact formula, with no further oxygen for the electrode. So thin a glass lies partly in layers along the electrodes. The learned potential PET-MAD melted the oxide and cooled it over 19 ps to its bulk's density, with springs that kept the electrode whole and the layers from mixing. r²SCAN took the lowest of 3 such stacks, tried 28 local disturbances on it (none of the last round lowered it by over 0.06 eV), and relaxed its atoms and period. It is one model, and a real interface has many structures. A barrier comes from a straight line through the oxide's inner potentials, extended towards the metal, though in a glass they can bend. ", "method": "Plane-wave PAW DFT, with waves that fade out about a cutoff of 510 eV and end at 561, a shifted 2×2×1 k-mesh and 0.2 eV of Gaussian smearing, extrapolated to none. The meta-GGA r²SCAN and the screened hybrid HSE06 each relaxed all the atoms, and the meta-GGA LAK is a single point on r²SCAN's structures. Each functional's last run had a search for lower electronic states, and a free spin unless a note says otherwise. A hybrid gives the oxide the widest gap of these, and is the least suited to the metal. The learned potential PET-MAD relaxed 15 starts at this site. r²SCAN relaxed 2 of the resulting forms, and then the lowest with its ions moved as for a higher and a lower charge. HSE06 began from r²SCAN's lowest, from any near rival of another charge, and with those moves if a level lay near the Fermi level. Before r²SCAN's lowest form was chosen, another learned potential relaxed 64 distortions of the best so far, which gave no new form to try. The lattice is the clean stack's. Every formation energy includes r²SCAN's step to a 4×4×1 mesh, which is −0.01 eV. The oxide's band edges are its bulk's in the same functional, lined up by the potential at its inner atoms. A glass's lie in the tails of its bands. The cell is neutral, so any charge on the defect comes from the electrodes, whose Fermi level sets it. Every value is for this cell's 9.9 × 10¹³ defects per cm², with no correction to a lone defect. Inside the oxide that density favours smaller charges, lowers a positive defect's levels and raises a negative one's. No value has vibrations or temperature.", "known_errors": "Against 10 measured barriers for electrons, in stacks with stoichiometric interfaces, HSE06 was 1.34 eV off on average (42% of their size), mostly too low. That failed our check, as it did no better between like cases than predicting no change. Against 8 measured barriers for electrons, in stacks with oxidised interfaces, HSE06 was 0.80 eV off on average (25% of their size), mostly too low. That failed our check, as it did no better between like cases than predicting no change. A defect's shift of the barrier had the measured sign in 9 of 9 cases in HSE06, as a median over sites, though 7 of those medians were under 0.1 eV. No formation energy or size of a shift was checked. Where this model's barriers differ from a real gate's, a defect inside the oxide can take another charge there, and its energy differs by about its charge times that. In r²SCAN, doubling the cell's area (at one k-point) lowered the formation energies of charged defects inside the oxide by 0.07 to 0.21 eV in HfO₂ (four cases, averaging 3.5% of their mean size) and by 0.4 to 0.5 eV in SiO₂ (three, 23%). It moved two in amorphous Al₂O₃ by −0.1 and +0.7 eV, the second of which had rebuilt the small cell's glass, and two at an interface by up to 0.06 eV. A harder search, from other random starts, agreed within 0.02 eV in 22 of 23 sampled cases, and lowered one O vacancy in a glass by 1.4 eV (23%). Both used only PET-MAD. Further starts from another learned potential lowered 5 of 50 cases by over 0.1 eV, by a median of 0.4 eV (19%) and up to 4.8, and the method says whether this case had those. No search annealed, so a lower form can still be missed, above all in a glass.", "notes": ["In HSE06 and r²SCAN the bonding also changed over 5 Å from the defect (5 bonds), which is particular to this model, and the bands' shifts include that dipole. Atoms there moved by up to 1.0 Å, so in another cell the energy could differ by half an eV or more.", "With a free spin HSE06 makes a false magnet of this electrode (0.46 μB on its average atom), so its values here have no spin.", "With a free spin LAK makes a false magnet of this electrode (0.43 μB on its average atom), so its values here have no spin."], "conventions": "A formation energy exchanges atoms with F₂ molecules and O₂ molecules. Edges and peaks count from the Fermi level, and the near atoms' places from the defect, with z rising through the oxide from interface 1 to 2. The barrier runs from the Fermi level to the oxide's conduction edge, and HSE06's is for its own relaxed stack. The bands' shift fades towards a far electrode because the two are shorted. A peak is one in the density of Kohn–Sham states on the oxide's atoms near the defect, between −5 and +2.8 eV, and isn't a charge transition level. An orbital of both spins that lay wholly on those atoms would count as two states. The defect's charge state counts from the clean site, and is inferred from the count of electrons, the spin and the electrode's gain of Bader electrons, where those agree. Other charge states are given if they were found within 0.7 eV in r²SCAN, or 0.35 in HSE06. The electrode's gain is a tenth to four fifths of the charge, since the oxide's polarisation offsets part of it, and its outer layer can take part.", "the_site_in_the_clean_stack_in_r²SCAN": [{"atom": "O173", "bonds_angstrom": ["Hf 2.08", "Hf 2.15", "Hf 2.33", "Hf 2.34"], "bader_charge": -1.38}], "formation_energy_eV": {"HSE06": -1.02, "LAK": -1.09, "r²SCAN": -0.99}, "inferred_charge_state": {"HSE06": "+1", "LAK": "+1", "r²SCAN": "+1"}, "electron_barrier_of_the_clean_interface_eV": {"HSE06": 3.11, "LAK": 2.77, "r²SCAN": 2.7}, "agreement_of_the_functionals": {"formation_energy": "the same sign in all, with a spread of 0.10 eV, or 10% of its mean size"}, "relaxed_structure": {"HSE06": {"bonds_angstrom": {"F214": {"Hf164": 2.22, "Hf131": 2.23, "Hf152": 2.45, "Hf179": 2.63}}, "new_bonds_between_host_atoms_angstrom": {"Hf151–O157": 2.46, "Hf160–O165": 2.8, "O162–Hf198": 2.43, "Hf164–O172": 2.66}, "broken_bonds_angstrom": {"Pt9–O162": 3.12, "Hf141–O157": 3.71, "Hf151–O172": 3.25}, "largest_move_of_a_host_atom_angstrom": {"within 5 Å": 0.52, "beyond": 1.0}, "near_atoms_angstrom": {"F214": [0.0, 0.0, 0.0], "Hf164": [-1.38, -1.66, 0.53], "Hf131": [0.71, 0.32, 2.09], "Hf152": [2.33, 0.06, -0.74], "O170": [1.72, 1.76, 0.78], "O136": [-0.91, -0.81, 2.29], "O187": [2.27, -0.68, 1.08], "Hf179": [-1.95, 1.46, -1.0], "O93": [-2.69, -0.21, -0.08], "O103": [-0.99, 0.32, -2.49], "O84": [1.27, -1.4, -1.98], "O122": [-0.98, 2.52, 0.52], "O83": [0.44, -2.77, 0.73], "O202": [1.64, 1.63, -1.8], "O112": [-1.17, -2.38, -1.4], "Hf132": [0.7, 3.29, -0.53], "O101": [-0.64, 2.74, -2.05]}}, "r²SCAN": {"bonds_angstrom": {"F214": {"Hf164": 2.23, "Hf131": 2.27, "Hf179": 2.44, "Hf152": 2.55}}, "new_bonds_between_host_atoms_angstrom": {"Hf151–O157": 2.45, "Hf160–O165": 2.74, "O162–Hf198": 2.47, "Hf164–O172": 2.67}, "broken_bonds_angstrom": {"Pt9–O162": 3.12, "Hf141–O157": 3.7, "Hf151–O172": 3.25, "O171–Hf175": 2.92}, "largest_move_of_a_host_atom_angstrom": {"within 5 Å": 0.52, "beyond": 1.03}}}, "electrons": {"HSE06": {"oxide_edges_nearest_the_defect_in_the_clean_stack_eV": {"valence": -2.36, "conduction": 3.19}, "those_edges_as_the_layer_of_defects_shifts_them_eV": {"valence": -2.44, "conduction": 3.11}, "peaks_that_it_adds_in_that_gap": "none found", "bader_electrons_gained_by_the_electrode": 0.46, "bader_charges": {"F214": -0.83, "Hf164": 2.73, "Hf131": 2.74, "Hf152": 2.74, "Hf179": 2.76}, "their_changes_from_the_clean_stack": {"Hf164": 0.01, "Hf131": 0.01, "Hf152": -0.01, "Hf179": 0.0}, "shift_of_the_oxide's_bands_eV_by_distance_from_that_interface": {"4 Å": -0.04, "6 Å": -0.05, "10 Å": -0.09, "13 Å": -0.11, "15 Å": -0.03}}, "LAK": {"oxide_edges_nearest_the_defect_in_the_clean_stack_eV": {"valence": -1.73, "conduction": 2.85}, "those_edges_as_the_layer_of_defects_shifts_them_eV": {"valence": -1.78, "conduction": 2.8}, "peaks_that_it_adds_in_that_gap": "none found", "bader_electrons_gained_by_the_electrode": 0.48, "bader_charges": {"F214": -0.83, "Hf164": 2.73, "Hf131": 2.75, "Hf179": 2.77, "Hf152": 2.73}, "their_changes_from_the_clean_stack": {"Hf164": 0.0, "Hf131": 0.0, "Hf179": 0.01, "Hf152": -0.01}, "shift_of_the_oxide's_bands_eV_by_distance_from_that_interface": {"4 Å": -0.02, "6 Å": -0.03, "10 Å": -0.05, "13 Å": -0.08, "15 Å": 0.01}}, "r²SCAN": {"oxide_edges_nearest_the_defect_in_the_clean_stack_eV": {"valence": -1.66, "conduction": 2.78}, "those_edges_as_the_layer_of_defects_shifts_them_eV": {"valence": -1.7, "conduction": 2.74}, "peaks_that_it_adds_in_that_gap": "none found", "bader_electrons_gained_by_the_electrode": 0.44, "bader_charges": {"F214": -0.82, "Hf164": 2.68, "Hf131": 2.69, "Hf179": 2.72, "Hf152": 2.69}, "their_changes_from_the_clean_stack": {"Hf164": 0.01, "Hf131": 0.01, "Hf179": 0.0, "Hf152": -0.01}, "spin_on_the_near_atoms_muB": 0.0, "shift_of_the_oxide's_bands_eV_by_distance_from_that_interface": {"4 Å": -0.02, "6 Å": -0.02, "10 Å": -0.05, "13 Å": -0.07, "15 Å": 0.01}}}, "run_times": ["search of the defect's forms with the learned potential PET-MAD (213 atoms): 248 s on 16 vCPUs (AMD EPYC).", "relaxation with r²SCAN (213 atoms): 173 s on 16 vCPUs (AMD EPYC).", "single point with r²SCAN, 4 runs (213 atoms): 204 to 1,033 s each on 32 vCPUs (AMD EPYC, AMD EPYC 9755, Intel Xeon).", "relaxation with r²SCAN, 4 runs (213 atoms): 635 to 1,449 s each on 32 vCPUs (AMD EPYC, AMD EPYC 9755, Intel Xeon).", "relaxations with a learned potential, and not DFT (213 atoms): 12 s on one shared H100.", "relaxation with r²SCAN (213 atoms): 25 s on one H100.", "single point with HSE06, 3 runs (213 atoms): 67 to 437 s each on one H200.", "relaxation with HSE06 (213 atoms): 41 s on one H200.", "relaxation with HSE06, 2 runs (213 atoms): 36 to 49 s each on one H100.", "single point with HSE06 (213 atoms): 76 s on one H100.", "single point with LAK (213 atoms): 2,250 s on 32 vCPUs (AMD EPYC).", "single point with LAK, 2 runs (213 atoms): 518 to 726 s each on 16 vCPUs (AMD EPYC, Intel Xeon 6975P-C)."]}